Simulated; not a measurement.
{"formula": "In2AsP", "space_group": "P-4m2", "property": "point defect", "of": {"defect": "In vacancy"}, "method": {"name": "HSE06 supercell at one k-point, with the atoms held where r²SCAN+rVV10 left them after a search in PBEsol, and corrected for its size", "program": "VASP 6.6.1, with our DFT code for the band gap and the permittivities, our DFT code for the step to the valence-band top, and pydefect 0.10.1 for the correction", "known_error": "This sort of defect wasn't checked systematically, but donors' levels deeper than 0.1 eV were 0.3 eV from measured ones on average, and anion vacancies' 0.5 eV. Any check of this hybrid's levels against measurement, here or in the notes, used r²SCAN's step from the supercell's highest filled level to the valence-band top. None was repeated with the hybrid's own step, which is used here. That step is calculated in our DFT code, and is taken to be the same in VASP."}, "caution": "Some of these results are doubtful; see the notes after them.", "values": {"host_band_gap_eV": 0.88, "stable_charges": [3, 1, -3], "further_charges_may_be_stable": true, "transition_levels": [{"charges": "+3/+1", "above_valence_band_eV": 0.17, "below_conduction_band_eV": 0.72}, {"charges": "+1/-3", "above_valence_band_eV": 0.88, "below_conduction_band_eV": 0.01}]}, "structure": {"cell": {"a": 4.231, "c": 5.98}, "sites": [["In", "2g", 0, 0.5, 0.2578], ["As", "1a", 0, 0, 0], ["P", "1c", 0.5, 0.5, 0.5]], "relaxed_in": "r²SCAN+rVV10", "starting_structure": "a calculated one from the Materials Project"}, "ground_state": {"method": "r²SCAN+rVV10", "program": "our DFT code", "energy_above_hull_meV_per_atom": 5, "magnetic_order": "none"}, "notes_on_the_results": {"notes": ["Charges from +3 to −3 were calculated, in a supercell of 48 atoms whose images lie 11.2 Å apart. There, at one mean-value k-point, away from Γ, VASP relaxed about 34 defect structures with PBEsol, and then, with r²SCAN+rVV10, the best at each charge that the defect held. A relaxation stops, often at its first step in the second functional, once it is predicted to gain under 4 meV more in the first or 8 meV in the second, and that gain is counted. One that runs out of steps may have up to 50 meV left. The size correction (after Kumagai and Oba) uses a static permittivity of 13.9 to 14.0 by axis.", "VASP then ran HSE06 on six of the defect's structures and on the perfect cell, with the atoms held. Those are the states that were stable in r²SCAN or might become so, and the hybrid hasn't tested any other charge. The valence-band top is the perfect cell's highest level, moved by HSE06's own step from its k-point to the true top, and the gap of 0.9 eV is HSE06's by our DFT code. The step from the perfect cell's highest filled level to the valence-band top is 0.16 eV, by two HSE06 runs in our DFT code on r²SCAN+rVV10's structures: the perfect supercell at its one k-point, and the crystal's own cell on a k-mesh. Having only one k-point shifts that level, usually downwards through the exact exchange, and counting the step from it cancels that error.", "As the Fermi level rises through the gap, the defect's charge goes from +3 to +1, then −3. (+3/+1) lies 0.17 eV above the valence-band top and 0.72 eV below the conduction-band bottom. It takes more than one electron at once, and there the charge +2 lies at most 0.17 eV higher (which is what a free hole adds to the charge of +1), so the size of any negative U isn't known. (+1/−3) lies 0.88 eV above the valence-band top and 0.01 eV below the conduction-band bottom. It takes more than one electron at once (negative U), and there the charge 0 lies 0.00 eV higher by a hydrogen-like estimate, −1 lies 0.46 eV higher and −2 lies 0.01 eV higher.", "At a charge of −3, its 2 nearest P (at first 2.56 Å away) move about 0.25 Å inwards, and its 2 nearest As (at first 2.62 Å away) move about 0.4 Å inwards. At a charge of +1, one As atom nearby moves 2.6 Å, into the empty site, and then has 2 P at 2.40 Å and 1 As at 2.51 Å. At a charge of +3, one As atom nearby moves 2.5 Å, into the empty site, and then has 2 P at 2.39 Å and 1 As at 2.49 Å.", "At a charge of −1 or above, the vacancy's holes can bond the anions around it in many ways. So further starting structures brought those anions together, or moved one towards the empty site. The most promising new structures, if any, were also relaxed in r²SCAN+rVV10, and count where it finds them clearly lower. A still lower one isn't ruled out. That near the valence-band top, and at so high a charge, (+3/+1) may not lie in the gap at all, given the error of the correction for the cell's size. That near the conduction-band bottom, and at so high a charge, (+1/−3) may not lie in the gap at all, given the error of the correction for the cell's size.", "At a charge of +1 and +3 it has in effect become As on In's site beside a vacancy of As. No barrier to that change was calculated, so a plain vacancy may persist, with other levels. Only the nearest neighbours are listed, so longer bonds may be left out.", "Another form of this crystal is 3 meV per atom lower, so this one may be unstable to a distortion that this supercell can't hold.", "The remaining notes are on the crystal's structure and ground state.", "At its size, the gap in r²SCAN+rVV10 is typically 20 to 40% too narrow, by our tests, and can be under half the real one."]}, "run_times": {"this_property": ["Our DFT code, r²SCAN single point, 2 runs (4 atoms): 4 s (96 k-points) and 6 s (392 k-points) on 4 vCPUs (AMD EPYC).", "Our DFT code, r²SCAN single point with band energies, 3 runs (4 atoms): from 6 s (216 k-points, bands at 3 k-points) to 10 s (216 k-points, bands at 123 k-points) on 4 vCPUs (AMD EPYC), summing to 22 s.", "Our DFT code, HSE06 single point (4 atoms, 245 k-points): 21 s on 16 vCPUs (AMD EPYC).", "Our DFT code, r²SCAN DFPT Γ-point phonons, permittivity and Born charges with their ground state (4 atoms, 392 k-points, further k-points of its own for the field's response): 32 s on 16 vCPUs (AMD EPYC).", "pydefect, finite-size charge corrections, 44 runs: 2 to 5 s each on 4 vCPUs, summing to 1.7 min.", "Our DFT code, HSE06 single point of the perfect supercell for the step to the valence-band top (48 atoms, 1 k-point): 8 s on 16 vCPUs (Intel Xeon).", "Our DFT code, HSE06 single point with band edges for the step to the valence-band top (4 atoms, 180 k-points): 4 s on 16 vCPUs (Intel Xeon).", "Its runs, timed or not, include those on the perfect crystal, and the semilocal search for the defect's structures."]}}